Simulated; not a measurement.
{"formula": "CuMg14NiO16", "space_group": "Pmmm", "property": "orbital make-up of the electronic states", "method": {"name": "r²SCAN+U (U = 3 eV on Cu and 2.4 eV on Ni), with Löwdin's projections of the states", "program": "our DFT code", "known_error": "In our tests on eleven compounds of Cr to Ni, VASP's U, which acts on other orbitals than our DFT code's, gave the d states 1 to 9 points more of the valence edge, in one made the lowest empty state another band's, and moved the d states' centre up by up to 0.4 eV and the anion's p down by up to 0.6 in the five where those were compared, while another choice of orbitals often changes a share by 10 to 60% of itself."}, "notes": ["Our DFT code projects the states on free atoms' orbitals, made orthogonal by Löwdin's method, and our own script averages over energy, so counts and shares are approximate.", "A shell's centre is the mean energy of the middle 80% of its filled states, over all its element's atoms, and its marks are the means around their 10% and 90% points. Its count includes its share of the bonds, so a formally empty shell has one too.", "What a shell has below the lowest energy that is counted, as in the 2s bands of N, O and F, is left out, so its count can be short.", "Energies are from the valence-band top, and states are counted down to −12 eV. A shell may have gaps between its marks, so its centre is a mean and needn't be a level. Weight in a distant band can pull a mark far out, and the centre too.", "The U lowers the filled states of the shell that it acts on and raises the empty ones, so these figures depend on its size.", "The shares of the highest filled and the lowest empty state are means over any states that are degenerate with them. Those within 0.3 eV can differ, since a flatter band nearby can outweigh that state.", "The rest of the states lies in shells that aren't named, such as most elements' outer s, or in no orbital, as between the atoms. Most metals' empty p shells aren't projected on, so their neighbours' counts and shares take in part of that weight.", "The remaining notes are on the crystal's structure and ground state.", "In our tests on ten oxides and oxychlorides of divalent Cu, the gap in r²SCAN with a U missed measured ones by 0.4 eV on average, and was from 1.0 too narrow to 0.4 too wide.", "r²SCAN+U can choose the wrong magnetic order, or give one to a crystal that really has none.", "Where Cu is beyond divalent, the gap and the moments can be false: r²SCAN with a U gave both to LaCuO₃, whose films are paramagnetic metals (Wang et al., arXiv:2504.07369, 2025).", "With a U, an order of the d orbitals can distort a crystal far more than it really does."], "caution": "The crystal's structure or ground state is in some doubt; see the notes after the results.", "structure": {"cell": {"a": 4.2, "b": 8.347, "c": 8.478}, "sites": [["Cu", "1a", 0, 0, 0], ["Mg", "1c", 0, 0, 0.5], ["Mg", "1e", 0, 0.5, 0], ["Mg", "2o", 0.5, 0.2476, 0], ["Mg", "2p", 0.5, 0.2508, 0.5], ["Mg", "2s", 0.5, 0, 0.2512], ["Mg", "2t", 0.5, 0.5, 0.2511], ["Mg", "4u", 0, 0.2483, 0.2518], ["Ni", "1g", 0, 0.5, 0.5], ["O", "1b", 0.5, 0, 0], ["O", "1d", 0.5, 0, 0.5], ["O", "1f", 0.5, 0.5, 0], ["O", "1h", 0.5, 0.5, 0.5], ["O", "2m", 0, 0.2443, 0], ["O", "2n", 0, 0.2516, 0.5], ["O", "2q", 0, 0, 0.2604], ["O", "2r", 0, 0.5, 0.2465], ["O", "4v", 0.5, 0.2503, 0.2495]], "relaxed_in": "r²SCAN+U (U = 3 eV on Cu and 2.4 eV on Ni)", "starting_structure": "a calculated one from the Materials Project"}, "values": {"filled_shells": {"Cu 3d": {"electrons_per_atom": 9.2, "centre_eV": -3.88, "lower_mark_eV": -5.8, "upper_mark_eV": -1.5}, "Ni 3d": {"electrons_per_atom": 8.2, "centre_eV": -3.07, "lower_mark_eV": -5.5, "upper_mark_eV": -1.2}, "O 2p": {"electrons_per_atom": 5.5, "centre_eV": -2.97, "lower_mark_eV": -5.1, "upper_mark_eV": -1.5}}, "shares_within_0.3_eV_of_the_valence_band_top_percent": {"O 2p": 63, "Cu 3d": 33, "Ni 3d": 1, "the rest": 3}, "shares_within_0.3_eV_of_the_conduction_band_bottom_percent": {"Cu 3d": 66, "O 2p": 29, "the rest": 4}, "shares_of_the_highest_filled_state_percent": {"O 2p": 64, "Cu 3d": 31, "Ni 3d": 2, "the rest": 3}, "shares_of_the_lowest_empty_state_percent": {"Cu 3d": 69, "O 2p": 26, "the rest": 5}}, "ground_state": {"method": "r²SCAN+U", "program": "our DFT code", "energy_above_hull_meV_per_atom": 13, "magnetic_order": "antiferromagnetic"}, "notes_on_the_results": {"notes": ["The remaining notes are on the crystal's structure and ground state.", "The crystal's relaxation began in space group P4/mmm with 32 atoms in the primitive cell, and didn't keep that symmetry.", "The electrons with a U may settle in several states, and this is the lowest that a search found in this cell."]}, "run_times": {"this_property": ["Our DFT code, r²SCAN+U single point with density of states (64 atoms, 3×3×3 k-mesh, 7×7×7 k-mesh for the density of states, spin-polarised): 6.5 min on 16 vCPUs (AMD EPYC)."]}}